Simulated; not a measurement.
{"formula": "Si3N4", "space_group": "Fd-3m", "property": "relaxed structure and ground state", "method": {"name": "r²SCAN+D3", "program": "dft", "in_general": "The crystal is relaxed with density functional theory in a plane-wave PAW code, using r²SCAN+D3, with spin. That is r²SCAN, a meta-GGA functional, with the D3(BJ) correction for dispersion forces. DFT starts from a learned potential's guess (PET-MAD or PET-OMat) where that lies near the starting structure, and from the starting structure too where the guess goes far. A few collinear magnetic orders are tried wherever a moment survives, and the relaxation keeps the starting symmetry unless such an order lowers it. All this is at 0 K, for perfectly ordered crystals, without zero-point energy, spin–orbit coupling or a Hubbard U. D3 adds an attraction between pairs of atoms, whose strength goes by their elements and their numbers of neighbours. It is used with Becke–Johnson damping and without its three-body term. D4 has one, but its pair terms differ too, since they depend on charges and have other fitted numbers. In the binding between layers, chains or molecules, that difference outweighed the triples in about half of 38 crystals that we compared. For some elements the pairs' strength can change abruptly with the number of neighbours, which put steps of up to 75 meV per atom in the energies of their measured crystals as we scaled the cells. Such steps turned up with Cr, Mn, Fe, Co, Ni, Ge, Mo, Tc, Ru, Pd, In, Sn, W, Re, Tl and Pb, though seldom with some of them."}, "values": {"volume_Å3_per_atom": 8.17, "density_g_per_cm3": 4.07, "formation_energy_eV_per_atom": -1.211, "band_gap_eV": 4.07, "least_direct_gap_eV": 4.09, "magnetic_order": "none"}, "structure": {"origin_choice": 2, "cell": {"a": 7.706}, "sites": [["Si", "8a", 0.125, 0.125, 0.125], ["Si", "16d", 0.5, 0.5, 0.5], ["N", "32e", 0.2574, 0.2574, 0.2574]], "relaxed_in": "r²SCAN+D3", "starting_structure": "a calculated one from the Open Quantum Materials Database", "before_relaxation": {"space_group": "Fd-3m", "origin_choice": 2, "cell": {"a": 7.747}, "sites": [["Si", "8a", 0.125, 0.125, 0.125], ["Si", "16d", 0.5, 0.5, 0.5], ["N", "32e", 0.2574, 0.2574, 0.2574]]}}, "notes_on_the_results": {"notes": ["Relaxed Si₃N₄: space group Fd-3m, 14 atoms in the primitive cell, 8.17 Å³ per atom, 4.07 g/cm³", "Neighbours: Si1 has 4 N at 1.77 Å [SiN₄ tetrahedron]. Si2 has 6 N at 1.87 Å [SiN₆ octahedron, angles 86 to 94°]. N has 4 Si (1 at 1.77 and 3 at 1.87 Å). The shortest Si–Si distance is 2.72 Å.", "Formation energy: −1.211 eV per atom, from Si (space group Fd-3m) and N₂ molecules.", "Magnetism: no moments survive from a start with parallel spins.", "Band gap (r²SCAN+D3): 4.07 eV, indirect, from a point near k = (0.29, 0.29, 0) to Γ. The least direct gap is 4.09 eV, at Γ. Here k is in the reciprocal axes of the conventional cell."]}, "run_times": {"this_calculation": ["r²SCAN+D3 single point, 2 runs (14 atoms): 3 s (5×5×5 k-mesh, spin-polarised) and 4 s (7×7×7 k-mesh) on 4 vCPUs (AMD EPYC).", "r²SCAN+D3 relaxation (14 atoms, 5×5×5 k-mesh, 5 steps): 4 s on 4 vCPUs (AMD EPYC).", "r²SCAN+D3 single point with band energies, 2 runs (14 atoms, 5×5×5 k-mesh): 4 s (bands at 33 k-points) and 4 s (bands at 11 k-points) on 4 vCPUs (AMD EPYC).", "s-dftd3, D3 dispersion energies at several volumes (14 atoms): 1 s on 4 vCPUs (AMD EPYC).", "Together these used 80 vCPU-seconds."]}}